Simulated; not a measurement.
{"formula": "Bi3InMo2O12", "space_group": "C2/c", "property": "electric field gradients and quadrupole couplings", "method": {"name": "r²SCAN", "program": "dft", "known_error": "In our tests on 74 crystals, 83 quadrupole couplings of various elements lay typically 10% from the measured ones, and within 25% four times in five, though small ones can be far off."}, "notes": ["The gradients are for atoms at rest. Vzz is the tensor's principal value of largest size. A coupling is the size of eQVzz/h, for the isotope's tabulated quadrupole moment Q (Stone, IAEA, INDC(NDS)-0833, 2021, and for Bi arXiv:2503.19488). A site's number counts its element's sites in the structure's order. The gradients are calculated with harder PAW data than usual, which can change the gradients at elements other than Bi by about a tenth.", "Spin–orbit coupling is left out, which can move the gradients at and beside Bi and In. In our tests it moved some heavy elements' by next to nothing, and Bi's in Bi₂Se₃ by over half.", "The remaining notes are on the crystal's structure and ground state.", "With spin–orbit coupling a gap in r²SCAN is usually too narrow, so it needn't be nearer the real one than the gap without."], "caution": "Some of these results are doubtful; see the notes after them.", "structure": {"cell": {"a": 17.058, "b": 11.62, "c": 5.37, "beta": 104.87}, "sites": [["Bi", "4e", 0, 0.1601, 0.25], ["Bi", "8f", 0.1563, 0.3822, 0.4352], ["In", "4e", 0, 0.5937, 0.25], ["Mo", "8f", 0.1683, 0.1276, 0.9274], ["O", "8f", 0.0516, 0.2921, 0.5255], ["O", "8f", 0.0854, 0.477, 0.0869], ["O", "8f", 0.0957, 0.0428, 0.7197], ["O", "8f", 0.1159, 0.2146, 0.118], ["O", "8f", 0.2163, 0.2126, 0.7381], ["O", "8f", 0.2466, 0.045, 0.1326]], "relaxed_in": "r²SCAN", "starting_structure": "a guess, made by putting other elements into another crystal's structure, and relaxing or resizing it with learned potentials"}, "values": {"sites": {"Bi1": {"Vzz_1e21_V_per_m2": -48.8, "asymmetry": 0.69, "Vzz_axis": "along b", "isotope": "209Bi", "quadrupole_coupling_size_MHz": 497, "highest_NQR_line_MHz": 79.6}, "Bi2": {"Vzz_1e21_V_per_m2": -29.0, "asymmetry": 0.99, "isotope": "209Bi", "quadrupole_coupling_size_MHz": 296, "highest_NQR_line_MHz": 45.2}, "In": {"Vzz_1e21_V_per_m2": -8.45, "asymmetry": 0.07, "isotope": "115In", "quadrupole_coupling_size_MHz": 158, "highest_NQR_line_MHz": 26.3}, "Mo": {"Vzz_1e21_V_per_m2": 4.61, "asymmetry": 0.53, "isotope": "95Mo", "quadrupole_coupling_size_MHz": 2.45, "highest_NQR_line_MHz": 0.701}, "O1": {"Vzz_1e21_V_per_m2": -8.06, "asymmetry": 0.41, "isotope": "17O", "quadrupole_coupling_size_MHz": 4.99, "highest_NQR_line_MHz": 1.45}, "O2": {"Vzz_1e21_V_per_m2": -2.54, "asymmetry": 0.19, "isotope": "17O", "quadrupole_coupling_size_MHz": 1.57, "highest_NQR_line_MHz": 0.469}, "O3": {"Vzz_1e21_V_per_m2": 1.75, "asymmetry": 0.65, "isotope": "17O", "quadrupole_coupling_size_MHz": 1.08, "highest_NQR_line_MHz": 0.304}, "O4": {"Vzz_1e21_V_per_m2": -3.57, "asymmetry": 0.99, "isotope": "17O", "quadrupole_coupling_size_MHz": 2.21, "highest_NQR_line_MHz": 0.585}, "O5": {"Vzz_1e21_V_per_m2": -2.77, "asymmetry": 0.65, "isotope": "17O", "quadrupole_coupling_size_MHz": 1.71, "highest_NQR_line_MHz": 0.48}, "O6": {"Vzz_1e21_V_per_m2": 2.95, "asymmetry": 0.79, "isotope": "17O", "quadrupole_coupling_size_MHz": 1.83, "highest_NQR_line_MHz": 0.499}}}, "ground_state": {"method": "r²SCAN", "program": "dft", "energy_above_hull_meV_per_atom": 0, "magnetic_order": "none"}, "notes_on_the_results": {"notes": ["By Löwdin's projections, Bi1's p orbital along the axis of Vzz holds 0.61 electrons, and the two across it 0.47 each on average; Bi2's p orbital along the axis of Vzz holds 0.56 electrons, and the two across it 0.49 each on average. These counts move charge from anions to cations, so they compare only between sites with like neighbours, and to about 0.03 electron. In our tests an imbalance of under 0.2 electron followed the gradient poorly.", "Where the asymmetry is near 1, Vzz's sign and axis say little.", "The remaining notes are on the crystal's structure and ground state.", "The ground state's band edges weren't searched for again with spin–orbit coupling, so its gap with that may be too wide.", "Without spin–orbit coupling, a wide gap in r²SCAN of an oxide of Bi is typically within about 10% of the measured edge of absorption."]}, "run_times": {"this_property": ["r²SCAN single point with electric field gradients (36 atoms, 105 k-points, 800 eV cutoff): 88 s on 16 vCPUs (AMD EPYC).", "r²SCAN single point (36 atoms, 105 k-points): 41 s on 16 vCPUs (AMD EPYC).", "Together these used 34 vCPU-minutes."]}}